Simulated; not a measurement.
{"formula": "BaYCo4P4", "space_group": "P4/mmm", "property": "magnetic moments under pressure", "method": {"name": "r²SCAN, from cells of slightly less and more volume with the shape and atoms relaxed, at 0 K", "program": "dft", "known_error": "In our tests of r²SCAN on three strongly magnetic metals, the net moment's fall with pressure was within 12% of the measured one in two of them, but three times too small in YFe₂, and in 29 crystals whose d ln m/d ln V was 1 or more, another meta-GGA found no magnetic order in half, and typically differed by a factor of two in the rest."}, "notes": ["The remaining notes are on the crystal's structure and ground state.", "r²SCAN puts the magnetic metals Cr, Fe and Co too low in energy beside many of their compounds, so one that has been made can seem unstable, most of all where that element is among its competing phases.", "r²SCAN can give a metal moments that are too large, or that the real one lacks, and can choose the wrong order."], "caution": "The crystal's structure or ground state is in some doubt; see the notes after the results.", "values": {"log_moment_slope_with_log_volume": 1.8, "hydrostatic_bulk_modulus_GPa": 104}, "structure": {"cell": {"a": 3.825, "c": 10.856}, "sites": [["Ba", "1a", 0, 0, 0], ["Y", "1d", 0.5, 0.5, 0.5], ["Co", "4i", 0, 0.5, 0.2841], ["P", "2g", 0, 0, 0.3842], ["P", "2h", 0.5, 0.5, 0.1809]], "relaxed_in": "r²SCAN", "starting_structure": "a calculated one, made by putting other elements into a structure from the Materials Project or the Crystallography Open Database and relaxing it with the learned potential PET-OMat"}, "ground_state": {"method": "r²SCAN", "program": "dft", "energy_above_hull_meV_per_atom": 15, "magnetic_order": "ferromagnetic", "kind_of_order_is_decided_in_this_method": false}, "notes_on_the_results": {"notes": ["With 2% less and more volume (steps of 0.02 in ln V), and the shape and atoms relaxed, in the same magnetic order, the pressure changes by +2.18 and −1.99 GPa, which is a bulk modulus of 104 GPa. Each 1% of volume changes a by 0.27% and c by 0.46%.", "The integral of the spin density's size, which is 0.37 μB per atom, changes by −3.62% when squeezed and by +3.56% when stretched, so d ln m/d ln V is 1.80. The net moment changes by −0.130 and +0.128 μB per formula unit.", "The remaining notes are on the crystal's structure and ground state.", "The magnetic order is undecided, since the lowest states are too close to rank with confidence."]}, "run_times": {"this_property": ["r²SCAN relaxation in a fixed cell, 5 runs (10 atoms, 588 k-points, spin-polarised): from 16 s (1 step) to 38 s (3 steps) on 16 vCPUs (Intel Xeon), summing to 2.0 min."]}}